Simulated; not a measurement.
{"reaction": "SiMe3(NC4H8) + HF → SiMe3F + pyrrolidine", "what": "Exchange of NC4H8 in trimethyl(pyrrolidino)silane with HF, in the gas", "ligands": {"Me": "methyl", "NC4H8": "pyrrolidino"}, "about": "Each species is calculated as one uncharged molecule in vacuum, in its lowest form found, whatever its form in a real solid, liquid or vapour. Molecules are chosen to fill series, and some have never been made.", "series": ["Exchange of X in SiMe3X with HF, in the gas", "Exchange of NC4H8 in SiMe3(NC4H8) with a co-reactant, in the gas"], "method": {"program": "The DFT code, in Gaussian basis sets, with all electrons and scalar relativity (X2C).", "structures": "Shapes, conformers and spins were searched with the learned potential OrbMol-v2. The lowest few of each spin were then relaxed in PBE0-D3(BJ), which also gave the harmonic vibrations. That used x2c-TZVPPall on C and H, and the energies' basis on other atoms.", "energies": "Single points on those structures, each with a search for lower electronic states, in x2c-TZVPPall (quadruple zeta from K on) with added diffuse functions, and with no counterpoise correction. Open shells are unrestricted, and so is a singlet where that lowers it. Each species has the spin that is lowest in ωB97M-V, which is the main method. ωB97M(2) is a double hybrid.", "CCSD(T)": "On restricted Hartree–Fock orbitals, in x2c-TZVPPall, plus MP2's change on going to x2c-QZVPPall with added diffuse functions. Hf to Hg instead have cc-pwCVTZ-PP and cc-pwCVQZ-PP, with core potentials. The valence is correlated, with any shells just under it, and the rest is frozen. It isn't extrapolated to a complete basis.", "thermal_terms": "An ideal gas at 1 bar, of rigid rotors with PBE0-D3(BJ)'s unscaled harmonic vibrations. The entropy of modes under about 100 cm⁻¹ is damped by Grimme's formula. Only one conformer counts, so entropies and free energies of floppy molecules are rough. All the methods share these terms, and the spin–orbit shift.", "charges_and_bond_orders": "Intrinsic charges and spin populations come from the DFT code's own form of intrinsic atomic orbitals, and bond orders are Wiberg–Mayer indices in similar orbitals.", "spin_orbit_coupling": "Only degenerate radicals' first-order lowering is counted, from their PBE0 orbitals, or for a free atom from the DFT code's built-in PBE atom."}, "check_against_measurements": "This reaction counts as unchecked, as the check had too few cases like it. On 30 measured exchange enthalpies (nearly all the mean, per ligand, of replacing all of a centre's halides, methyls or hydrides with HF or water), ωB97M-V is off by a mean of 5 kJ/mol (11%), and passes the marks that were set beforehand.", "check_of_the_search": "Of 139 random reactions that were searched again, with 2.5 times the effort and other random starts, 0 of 263 species and 2 of 32 saddles came out over 4 kJ/mol lower. The largest fall in a barrier was 41 kJ/mol (13%). The reaction enthalpies moved by a mean of 0.1 kJ/mol (0.04%). That leaves out 1 whose repeat hadn't ended.", "products_less_reactants": {"enthalpy_at_298_K_kJ_per_mol": {"ωB97M-V": -88.4, "PBE0-D3(BJ)": -83.3, "r²SCAN-D4": -93.8, "ωB97M(2)": -86.7, "CCSD(T)": -85.9}, "agreement": "The 5 values agree on its sign. They span 11 kJ/mol, or 12% of ωB97M-V's.", "its_parts_kJ_per_mol": {"ωB97M-V electronic energy": -93.0, "spin–orbit shift": 0.0, "PBE0-D3(BJ) zero-point energy": 9.4, "heating to 298 K": -4.9}, "PBE0-D3(BJ)_entropy_at_298_K_J_per_mol_K": 24, "ωB97M-V_Gibbs_energy_at_1_bar_kJ_per_mol": {"298 K": -95, "500 K": -101, "700 K": -107}, "D3(BJ)_dispersion's_part_of_PBE0's_value_kJ_per_mol": 14.0}, "barrier": {"path": "One step, in the reactant's spin, in which one molecule of the co-reactant binds to the centre, and passes a hydrogen to the leaving ligand's donor atom. No other mechanism was searched, and one may be faster. Any complex of the two reactants isn't calculated here. Where a Lewis acid meets a base such as NH3 or H2O, the barrier from their complex can be higher by 100 kJ/mol or more.", "search": "It's the lowest found in 16 tries with the learned potential OrbMol-v2, refined in PBE0-D3(BJ). Only the potential's own saddle, which lies close by, was followed downhill to both sides.", "check_against_measurements": "This kind of step is unchecked, as the check had no such case. A check on 9 measured activation energies (of β-hydride elimination from alkyls of B, Al and Ga, and of the decay of SiH4, Si2H6 and GeH4) missed its marks, as only 5 gave a saddle in PBE0. With ωB97M-V added for such saddles, 9 of the same cases give one, and ωB97M-V is off by a mean of 10 kJ/mol (6.3%), and most on Si2H6, whose saddle lies under its products. Its changes between like molecules are 83% off, and too few are clear for a verdict.", "from_the_separate_reactants_to_the_saddle_without_tunnelling": {"enthalpy_at_298_K_kJ_per_mol": {"ωB97M-V": 5.9, "PBE0-D3(BJ)": 7.4, "r²SCAN-D4": -0.2, "ωB97M(2)": 9.5, "CCSD(T)": 15.8}, "agreement": "The 5 values leave its sign open, as at least one is within 4 kJ/mol of zero. They span 16 kJ/mol, or 272% of ωB97M-V's.", "its_parts_kJ_per_mol": {"ωB97M-V electronic energy": 0.7, "spin–orbit shift": 0.0, "PBE0-D3(BJ) zero-point energy": 11.9, "heating to 298 K": -6.7}, "PBE0-D3(BJ)_entropy_at_298_K_J_per_mol_K": -155, "ωB97M-V_Gibbs_energy_at_1_bar_kJ_per_mol": {"298 K": 52, "500 K": 84, "700 K": 117}, "D3(BJ)_dispersion's_part_of_PBE0's_value_kJ_per_mol": -9.7}, "saddle_in_PBE0-D3(BJ)": {"imaginary_wavenumber_cm⁻¹": 236, "breaking": [{"bond": "F–H", "length_Å": 1.403, "order": 0.19}, {"bond": "Si–N", "length_Å": 1.88, "order": 0.61}], "forming": [{"bond": "N–H", "length_Å": 1.086, "order": 0.64}, {"bond": "Si–F", "length_Å": 2.244, "order": 0.17}], "moving_hydrogen's_intrinsic_charge_e": 0.36, "centre's_intrinsic_charge_e": 1.31, "atoms_Å": "Si 0.000 0.000 0.000; C 0.939 0.901 -1.333; H 0.593 0.607 -2.321; H 2.007 0.696 -1.231; H 0.811 1.982 -1.232; C 1.036 0.336 1.561; H 1.217 1.399 1.742; H 0.607 -0.089 2.472; H 2.018 -0.130 1.432; C -0.165 -1.856 -0.033; H -1.036 -2.172 0.548; H 0.714 -2.333 0.404; H -0.317 -2.202 -1.053; C -2.667 1.570 2.558; C -2.703 2.696 1.533; C -1.527 2.350 0.640; N -1.574 0.876 0.537; C -2.289 0.346 1.728; H -1.892 1.772 3.301; H -3.608 1.432 3.087; H -2.614 3.688 1.976; H -3.632 2.663 0.958; H -0.587 2.657 1.105; H -1.576 2.780 -0.359; H -3.167 -0.201 1.383; H -1.655 -0.349 2.279; F -1.612 -0.124 -1.556; H -2.020 0.561 -0.401"}}, "rates": {"method": "Transition-state theory for this one path, with no tunnelling or recrossing, for a free precursor molecule in 100 Pa of the co-reactant. It's capped where the step or its reverse would outrun the collisions of hard spheres 5 Å across. Where the two bind by over about 90 kJ/mol, most of the precursor can be held as their complex, and reacts more slowly than this. It's the forward rate alone, in the high-pressure limit, so a small molecule at a reactor's pressure can be far slower, and a surface far faster. The rates aren't checked against measurements, and an error of 10 kJ/mol changes one 8-fold at 300 °C. The methods share their entropies, whose error can be tenfold too, and isn't in the spread.", "200 °C": {"log10_of_the_rate_per_s": {"ωB97M-V": 1.2, "PBE0-D3(BJ)": 1.0, "r²SCAN-D4": 1.9, "ωB97M(2)": 0.8, "CCSD(T)": 0.1}, "spread_across_methods_in_powers_of_ten": 1.8, "in_ωB97M-V": {"set_by": "the saddle", "ΔH_kJ_per_mol": 4, "log10_of_the_prefactor_of_exp(−ΔH/RT)_per_s": 1.6}}, "300 °C": {"log10_of_the_rate_per_s": {"ωB97M-V": 1.3, "PBE0-D3(BJ)": 1.2, "r²SCAN-D4": 1.9, "ωB97M(2)": 1.0, "CCSD(T)": 0.4}, "spread_across_methods_in_powers_of_ten": 1.5, "in_ωB97M-V": {"set_by": "the saddle", "ΔH_kJ_per_mol": 3, "log10_of_the_prefactor_of_exp(−ΔH/RT)_per_s": 1.6}}, "400 °C": {"log10_of_the_rate_per_s": {"ωB97M-V": 1.4, "PBE0-D3(BJ)": 1.3, "r²SCAN-D4": 1.9, "ωB97M(2)": 1.2, "CCSD(T)": 0.7}, "spread_across_methods_in_powers_of_ten": 1.2, "in_ωB97M-V": {"set_by": "the saddle", "ΔH_kJ_per_mol": 3, "log10_of_the_prefactor_of_exp(−ΔH/RT)_per_s": 1.7}}}, "species": [{"species": "SiMe3(NC4H8)", "name": "trimethyl(pyrrolidino)silane", "formula": "C7H17NSi", "spin": "singlet", "starts_relaxed": {"by the learned potential": 24, "by DFT, until clearly higher": 2}, "in_PBE0-D3(BJ)": {"bonds_to_the_centre": [{"ligand": "Me", "count": 3, "distances_Å": {"Si–C": 1.87}, "bond_order": 0.88, "relaxed_force_constant_N_per_m": 287, "ligand's_intrinsic_charge_e": -0.3}, {"ligand": "NC4H8", "count": 1, "distances_Å": {"Si–N": 1.731}, "bond_order": 0.84, "relaxed_force_constant_N_per_m": 376, "ligand's_intrinsic_charge_e": -0.37}], "angles_degrees": {"C–Si–C": [109, 111], "C–Si–N": [108, 113]}, "centre's_charge_e": {"intrinsic": 1.29, "Bader": 2.93}, "dipole_moment_D": 0.27, "highest_filled_level_eV": -6.04, "orbital_gap_eV": 5.79, "zero_point_energy_kJ_per_mol": 604.6, "entropy_at_298_K_J_per_mol_K": 454, "strongest_harmonic_infrared_bands_[cm⁻¹,km/mol]": [[853, 161], [886, 111], [1111, 148], [1271, 113], [2939, 163]], "atoms_Å": "Si 0.000 0.000 0.000; C 0.933 1.010 -1.267; H 0.313 1.248 -2.134; H 1.801 0.453 -1.630; H 1.290 1.948 -0.837; C 1.117 -0.473 1.423; H 1.480 0.413 1.949; H 0.606 -1.112 2.146; H 1.984 -1.027 1.055; C -0.637 -1.566 -0.819; H -1.196 -2.181 -0.111; H 0.184 -2.173 -1.210; H -1.302 -1.331 -1.654; C -2.826 1.918 2.131; C -2.924 2.657 0.783; C -2.179 1.752 -0.205; N -1.277 0.985 0.630; C -2.042 0.640 1.811; H -2.281 2.520 2.859; H -3.804 1.693 2.559; H -2.436 3.630 0.844; H -3.956 2.827 0.473; H -1.632 2.314 -0.963; H -2.902 1.105 -0.730; H -2.747 -0.186 1.617; H -1.389 0.329 2.627"}}, {"species": "HF", "name": "hydrogen fluoride", "formula": "HF", "smiles": "F", "spin": "singlet"}, {"species": "SiMe3F", "name": "fluorotrimethylsilane", "formula": "C3H9FSi", "spin": "singlet", "starts_relaxed": {"by the learned potential": 16, "by DFT, until clearly higher": 1}, "in_PBE0-D3(BJ)": {"bonds_to_the_centre": [{"ligand": "Me", "count": 3, "distances_Å": {"Si–C": 1.86}, "bond_order": 0.87, "relaxed_force_constant_N_per_m": 297, "ligand's_intrinsic_charge_e": -0.3}, {"ligand": "F", "count": 1, "distances_Å": {"Si–F": 1.615}, "bond_order": 0.65, "relaxed_force_constant_N_per_m": 473, "ligand's_intrinsic_charge_e": -0.57}], "angles_degrees": {"C–Si–C": [112], "C–Si–F": [107]}, "centre's_charge_e": {"intrinsic": 1.48, "Bader": 2.98}, "dipole_moment_D": 1.84, "highest_filled_level_eV": -8.59, "orbital_gap_eV": 8.31, "zero_point_energy_kJ_per_mol": 297.4, "entropy_at_298_K_J_per_mol_K": 352, "strongest_harmonic_infrared_bands_[cm⁻¹,km/mol]": [[767, 56], [867, 258], [913, 175], [1279, 124], [3134, 46]], "atoms_Å": "Si 0.000 0.000 0.000; C 0.758 -0.578 -1.597; H 1.051 0.270 -2.221; H 0.049 -1.184 -2.166; H 1.647 -1.185 -1.412; C -0.429 -1.427 1.113; H 0.450 -2.041 1.320; H -0.827 -1.074 2.066; H -1.184 -2.067 0.650; C -1.467 1.104 -0.296; H -1.873 1.477 0.646; H -2.263 0.562 -0.813; H -1.193 1.964 -0.910; F 1.115 0.883 0.765"}}, {"species": "pyrrolidine", "name": "pyrrolidine", "formula": "C4H9N", "smiles": "C1CCNC1", "spin": "singlet"}], "run_times": ["search over shapes, conformers and spins, with the learned potential OrbMol-v2, 4 runs (2 to 26 atoms): 10 to 28 s each on 4 vCPUs (AMD EPYC, Intel Xeon).", "PBE0-D3(BJ) relaxations and vibrations, in the DFT code (26 atoms): 102 s on 8 vCPUs (AMD EPYC).", "single points in four functionals, with PBE0's charges and bond orders, in the DFT code (26 atoms): 89 s on 8 vCPUs (AMD EPYC).", "PBE0-D3(BJ) relaxations and vibrations, in the DFT code, 3 runs (2 to 14 atoms): 4 to 35 s each on 4 vCPUs (AMD EPYC).", "single points in four functionals, with PBE0's charges and bond orders, in the DFT code, 3 runs (2 to 14 atoms): 9 to 53 s each on 4 vCPUs (AMD EPYC).", "CCSD(T) in a triple-zeta basis, and MP2 in a quadruple-zeta one, in the DFT code (26 atoms): 391 s on 32 vCPUs (AMD EPYC).", "CCSD(T) in a triple-zeta basis, and MP2 in a quadruple-zeta one, in the DFT code (2 atoms): 3 s on 4 vCPUs (AMD EPYC).", "CCSD(T) in a triple-zeta basis, and MP2 in a quadruple-zeta one, in the DFT code, 2 runs (14 atoms): 22 s each on 16 vCPUs (AMD EPYC).", "search for the saddle point, with the learned potential OrbMol-v2 (28 atoms): 579 s on 4 vCPUs (AMD EPYC).", "PBE0-D3(BJ) saddle search and vibrations, in the DFT code (28 atoms): 55 s on 16 vCPUs (AMD EPYC).", "single points in four functionals, with PBE0's charges and bond orders, in the DFT code (28 atoms): 60 s on 16 vCPUs (AMD EPYC).", "CCSD(T) in a triple-zeta basis, and MP2 in a quadruple-zeta one, in the DFT code (28 atoms): 28 s on one H200."]}